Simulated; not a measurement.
{"formula": "C5H4CoNO3P", "space_group": "P2_1/c", "property": "refractive index and optical absorption", "method": {"name": "r²SCAN+rVV10 by independent particles, moved to HSE06's gap, without excitons, local fields, phonons or spin–orbit coupling", "program": "dft", "known_error": "We have no test on magnets, and in our tests on 54 other crystals with direct gaps over 1.2 eV, it missed the refractive index measured below the gap by 3% on average."}, "notes": ["The onsets share the error of HSE06's gap. In our tests on 44 magnetic insulators of 3d metals, HSE06 missed the measured gap, mostly an edge of absorption, by 0.7 eV on average, and was usually too wide.", "The remaining notes are on the crystal's structure and ground state.", "Without a U, the gap in r²SCAN+rVV10 of a compound with moments on an open d shell can be several times too narrow.", "r²SCAN+rVV10 can choose the wrong magnetic order, or give one to a crystal that really has none."], "caution": "Some of these results are doubtful; see the notes after them.", "structure": {"cell": {"a": 5.095, "b": 14.837, "c": 9.504, "beta": 118.65}, "sites": [["N", "4e", 0.2211, 0.1019, 0.1509], ["H", "4e", 0.0263, 0.5533, 0.0895], ["H", "4e", -0.0025, 0.1769, 0.2441], ["H", "4e", 0.1684, 0.6, 0.8928], ["H", "4e", 0.434, 0.0174, 0.0675], ["Co", "4e", 0.2125, 0.2031, 0.0084], ["C", "4e", 0.0763, 0.041, 0.3357], ["C", "4e", 0.0932, 0.1115, 0.2448], ["C", "4e", 0.1885, 0.5428, 0.8272], ["C", "4e", 0.3218, 0.5534, 0.7294], ["C", "4e", 0.3342, 0.0212, 0.1451], ["P", "4e", 0.4553, 0.6626, 0.7066], ["O", "4e", 0.1935, 0.7277, 0.6586], ["O", "4e", 0.2854, 0.1875, 0.6299], ["O", "4e", 0.4523, 0.1504, 0.9229]], "relaxed_in": "r²SCAN+rVV10", "starting_structure": "a measured one from the Crystallography Open Database"}, "values": {"refractive_index_at_long_wavelengths": 1.74, "electronic_permittivity": 3.03, "refractive_index_at_589_nm": 1.77, "refractive_index_at_589_nm_by_polarisation": {"at 50° from a": 1.61, "at 22° from c": 1.84, "along b": 1.86}, "birefringence_at_long_wavelengths": 0.228, "birefringence_at_589_nm": 0.249, "abbe_number": 32, "onset_of_direct_absorption_at_1_per_μm_eV": 4.02, "onset_above_band_gap_eV": 0.3, "onset_of_direct_absorption_at_10_per_μm_eV": 4.28, "direct_absorption_at_589_nm_per_μm": 0, "efficiency_of_an_ideal_solar_cell_0.5_μm_thick_by_direct_absorption_percent": 0.1}, "ground_state": {"method": "r²SCAN+rVV10", "program": "dft", "energy_above_hull_meV_per_atom": 198, "magnetic_order": "ferrimagnetic", "kind_of_order_is_decided_in_this_method": false}, "notes_on_the_results": {"notes": ["Every transition is moved up by 2.05 eV, which makes the least direct gap 3.85 eV, as in HSE06. The band gap in HSE06 is 3.72 eV, and without phonons nothing is absorbed between the two.", "The transition across r²SCAN+rVV10's least direct gap, at Γ, is forbidden or nearly so: its Kane energy 2|p|²/m is under 0.01 eV. The first transition at that point whose mean Kane energy is 1 eV or more lies 2.92 eV higher.", "Some polarisation reaches 1 per μm at 3.89 eV, and at 4.22 eV all of them do, a spread of 0.33 eV. The first polarisation lies at 20° from c and the last at 41° from a, 84° apart. In between, the strongest absorption falls back to 1.2 per μm, at 3.96 eV.", "Up to 11 eV, the mean ε₂, smoothed by 0.1 eV, has peaks of 0.75 at 4.4 eV and 3.4 at 7.1 eV.", "The shift exceeds the gap that it corrects, so the strength of the absorption near the edge is uncertain. Where that absorption is strong, the index is uncertain too, even at long wavelengths. In a magnet one shift for all transitions is crude, and those within an ion's own shell, which colour many such crystals, are missing.", "The remaining notes are on the crystal's structure and ground state.", "The magnetic order is undecided, since the lowest states are too close to rank with confidence.", "The gap depends on the order: in r²SCAN+rVV10 and on the same k-points, another state, with opposed spins and no net moment, has a gap that is 0.19 eV wider."]}, "run_times": {"this_property": ["HSE06 single point with band energies (60 atoms, 12 k-points, bands at 7 k-points, spin-polarised): 2.1 min on 32 vCPUs (AMD EPYC).", "r²SCAN+rVV10 single point with independent-particle optics (60 atoms, 80 k-points, 311 bands, k·p interpolation between the k-points, spin-polarised): 10 min on 16 vCPUs (AMD EPYC).", "r²SCAN+rVV10 single point with independent-particle optics (60 atoms, 80 k-points, 1 k-point for the optics, 99 empty bands, spin-polarised): 9.8 min on 16 vCPUs (AMD EPYC).", "Together these used 6.4 vCPU-hours."]}}